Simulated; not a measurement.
{"formula": "W", "space_group": "Im-3m", "property": "barrier to an atom's migration", "of": {"atom": "W", "mechanism": "interstitial", "path": "the easiest"}, "method": {"name": "r²SCAN in a supercell, on paths from nudged elastic bands in the learned potential PET-MAD", "program": "The DFT code, with UPET 0.3.1 and ASE 3.30 for the paths", "known_error": "For self-interstitials in our tests, plain r²SCAN was within 0.06 eV of the measured barrier in four pure metals, and 0.8 eV above it in platinum."}, "notes": ["The barrier is the least energy, above the lowest form of one isolated interstitial, at which the hops that were found join into an endless path. The energy to make the interstitial, its binding to other defects, and zero-point motion are left out.", "The supercell has 54 atoms and repeats every 9.5 Å, with the crystal's lattice held. The interstitial is neutral, since the crystal is a metal.", "The potential's own values, the hops' lengths and the size corrections come from structures that the learned potential PET-MAD relaxed and DFT didn't. The potential was trained on r²SCAN.", "Each energy has its own size correction, for the strain between the defect and its periodic copies, which the potential finds in a cell of 216 atoms.", "The atoms may move in turn, so at the saddle the one that moves farthest needn't be in the bottleneck.", "Fixed settings of the search for hops, unless a run says otherwise: BFGS relaxes the defect's forms to 0.015 eV/Å or for 150 steps, whichever comes first. A band starts with 5 to 9 images between its ends, and has springs of 1 eV/Å² and the improved tangent. FIRE moves it to 0.3 eV/Å or for 25 steps, and then, with its top image climbing and looser limits for the others, to 0.04 eV/Å or for 80 steps. A band that passes a resting place is split there. A top image that hasn't settled is then moved on its own, by BFGS. A hop is given up if its ends relax to other places, if over 0.12 eV/Å is left on its top image, or if an atom jumps over 2.2 Å between images. In a larger cell BFGS relaxes each form and saddle to 0.01 eV/Å or for 110 steps, with a saddle kept from moving along its band. Any band still running 120 minutes into the search is stopped, and so is any relaxation at 180 minutes.", "Fixed settings of DFT's correction of a hop: it takes up to 10 quasi-Newton steps, which start from the potential's force constants and move no atom over 0.2 Å. They end once the next is predicted to change the energy by under 0.02 eV, or 0.06 after the last that is allowed, and that change is added. A saddle whose first forces reach 0.15 eV/Å (rms) is also tested by a step off it.", "The values leave out spin–orbit coupling."], "caution": "Some of these results are doubtful; see the notes after them.", "structure": {"cell": {"a": 3.169}, "sites": [["W", "2a", 0, 0, 0]], "relaxed_in": "r²SCAN", "starting_structure": "a measured one from the Crystallography Open Database"}, "values": {"barrier_eV": 0.15, "path_crosses_the_crystal": "along ⟨111⟩, or along a like direction in a separate row", "hops_calculated_in_DFT": [{"between": "two like forms of the interstitial", "atoms_move_by_Å": [1.13, 1.12, 0.88], "saddle_above_the_lowest_form_eV": 0.15}], "neighbours_of_the_atom_that_moves_farthest": {"at_the_limiting_saddle": "3 W at 2.24 to 2.54 Å", "nearest_other_atom_there": "W at 2.67 Å"}, "size_correction_in_the_barrier_eV": 0.03, "by_the_learned_potential_alone": {"barrier_eV": 0.12, "energies_along_the_limiting_hop_without_size_correction_eV": [0.0, 0.04, 0.1, 0.07, 0.01, 0.09, 0.08, 0.03, 0.01, 0.04, 0.08, 0.06, 0.0], "limiting_hop_bows_by_Å": 0.3}}, "ground_state": {"method": "r²SCAN", "program": "dft", "energy_above_hull_meV_per_atom": 0, "magnetic_order": "none"}, "notes_on_the_results": {"notes": ["As the potential relaxes it, without DFT, the interstitial is a pair of W atoms 2.25 Å apart, in place of one on a site of W.", "In the potential, and before any correction for the cell's size, the limiting hop has a resting place on the way, 0.09 eV below the saddle.", "On the potential's interstitial and saddle, r²SCAN found forces of 0.21 eV/Å (rms). Relaxing them in r²SCAN moved atoms by up to 0.08 Å. That took 1 step for the interstitial and 1 step for the saddle.", "Joining hops into one network in all three directions takes 0.22 eV without a size correction, by a calculation that rests partly on structures which only the potential relaxed.", "In the supercell the potential has 0.10 eV for the saddle that limits its own easiest path, and on the same structures, with no atom moved, a second potential, PET-OMat, has 0.06 eV.", "The search follows a limited number of forms and hops, and can miss a lower path. Of 5 candidate hops, 2 were followed to a saddle."]}, "run_times": {"this_property": ["The learned potential PET-MAD, relaxations and nudged elastic bands for an interstitial's hops (55 atoms, at least 2 paths, minima and saddles relaxed again with 217 atoms): 2.8 min on 16 vCPUs (AMD EPYC).", "The learned potential PET-MAD, finite-difference Hessian to precondition DFT's steps, 2 runs (55 atoms): 49 to 54 s each on 4 vCPUs (AMD EPYC).", "r²SCAN single point, 5 runs (55 atoms, 54 k-points): 44 s to 5.1 min each on 16 vCPUs, summing to 12 min.", "Together these used 4.1 vCPU-hours."]}}